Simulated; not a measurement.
{"formula": "Sc2Fe2Ga", "space_group": "Immm", "property": "altermagnetism and spin splitting", "method": {"name": "r²SCAN", "program": "dft", "known_error": "Its classing of a given order agreed with a second analysis for all 137 antiferromagnets in our tests, so it is as sure as the calculated order and structure."}, "notes": ["These values belong to the calculated collinear order, which may well not be the real one, and another order would have others.", "The remaining notes are on the crystal's structure and ground state.", "r²SCAN puts the magnetic metals Cr, Fe and Co too low in energy beside many of their compounds, so one that has been made can seem unstable, most of all where that element is among its competing phases.", "r²SCAN can give a metal moments that are too large, or that the real one lacks, and can choose the wrong order."], "values": {"is_altermagnet": false, "largest_spin_moment_within_a_sphere_μB": 2.2}, "structure": {"cell": {"a": 4.157, "b": 5.084, "c": 7.907}, "sites": [["Sc", "4i", 0, 0, 0.3059], ["Fe", "4g", 0, 0.2662, 0], ["Ga", "2b", 0, 0.5, 0.5]], "relaxed_in": "r²SCAN", "starting_structure": "a calculated one from the Alexandria database"}, "ground_state": {"method": "r²SCAN", "program": "dft", "energy_above_hull_meV_per_atom": 180, "magnetic_order": "antiferromagnetic"}, "notes_on_the_results": {"notes": ["In the calculated order, spins are parallel out to 4.16 Å, and opposed in all of the Fe–Fe pairs at 4.47 Å and in none at 4.79 Å. The real crystal's pattern can be another.", "It isn't an altermagnet, since a translation takes one spin's atoms to the other's, which makes the two spins' bands the same at every k-point. None of the orders that were searched is one."]}}